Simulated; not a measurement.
{"formula": "Sr3ZnRu2O9", "space_group": "P2_1/c", "property": "refractive index and optical absorption", "method": {"name": "r²SCAN by independent particles, moved to HSE06's gap, without excitons, local fields, phonons or spin–orbit coupling", "program": "dft", "known_error": "We have no test on magnets, and in our tests on 54 other crystals with direct gaps over 1.2 eV, it missed the refractive index measured below the gap by 3% on average."}, "notes": ["In a magnet one shift for all transitions is crude, and those within an ion's own shell, which colour many such crystals, are missing.", "The onsets share the error of HSE06's gap. In our one test on a magnet of a 4d or 5d metal HSE06's gap was about 2 eV wider than the measured one, and in 44 magnetic insulators of 3d metals it missed by 0.7 eV on average.", "The remaining notes are on the crystal's structure and ground state.", "r²SCAN can choose the wrong magnetic order, or give one to a crystal that really has none."], "caution": "The crystal's structure or ground state is in some doubt; see the notes after the results.", "structure": {"cell": {"a": 13.69, "b": 5.555, "c": 9.647, "beta": 90.31}, "sites": [["Sr", "4e", 0.0817, 0.0141, 0.6658], ["Sr", "4e", 0.2494, 0.5136, 0.5005], ["Sr", "4e", 0.4201, 0.0167, 0.3327], ["Zn", "2a", 0, 0, 0], ["Zn", "2b", 0.5, 0, 0], ["Ru", "4e", 0.1653, 0.4996, 0.8334], ["Ru", "4e", 0.3347, 0.5011, 0.1669], ["O", "4e", 0.0712, 0.003, 0.1878], ["O", "4e", 0.0898, 0.7227, 0.937], ["O", "4e", 0.1026, 0.238, 0.9234], ["O", "4e", 0.2339, 0.7285, 0.2385], ["O", "4e", 0.2481, 0.2298, 0.2253], ["O", "4e", 0.2675, 0.5039, 0.982], ["O", "4e", 0.3966, 0.0037, 0.8436], ["O", "4e", 0.4136, 0.7355, 0.61], ["O", "4e", 0.4275, 0.2213, 0.5958]], "relaxed_in": "r²SCAN", "starting_structure": "a guess, made by putting other elements into another crystal's structure, and relaxing or resizing it with learned potentials"}, "values": {"refractive_index_at_long_wavelengths": 2.49, "electronic_permittivity": 6.2, "refractive_index_at_589_nm": 2.74, "refractive_index_at_589_nm_by_polarisation": {"along b": 2.72, "nearly perpendicular to the ab plane": 2.72, "at 4° from a": 2.77}, "birefringence_at_long_wavelengths": 0.023, "birefringence_at_589_nm": 0.049, "abbe_number": null, "onset_of_direct_absorption_at_1_per_μm_eV": 2.71, "onset_above_band_gap_eV": 0.11, "onset_of_direct_absorption_at_10_per_μm_eV": 2.93, "direct_absorption_at_589_nm_per_μm": 0, "efficiency_of_an_ideal_solar_cell_0.5_μm_thick_by_direct_absorption_percent": 8.5}, "ground_state": {"method": "r²SCAN", "program": "dft", "energy_above_hull_meV_per_atom": 0, "magnetic_order": "antiferromagnetic"}, "notes_on_the_results": {"notes": ["Every transition is moved up by 1.31 eV, which makes the least direct gap 2.62 eV, as in HSE06. That is also its band gap, to within 0.02 eV.", "The transition across r²SCAN's least direct gap, at Γ, is forbidden or nearly so: its Kane energy 2|p|²/m is under 0.01 eV. The first transition at that point whose mean Kane energy is 1 eV or more lies 1.67 eV higher.", "The polarisations' onsets lie close together: their spread, from where one reaches 1 per μm to where all do, is 0.04 eV.", "Up to 10 eV, the mean ε₂, smoothed by 0.1 eV, has peaks of 9.4 at 3.1 eV, 7.4 at 4.3 eV, 7.4 at 5.7 eV and 3.7 at 7.1 eV.", "The mean index rises by 0.3222 from 656 to 486 nm, for an Abbe number of 5.4, which doesn't count, since the crystal absorbs at or near those wavelengths.", "Sunlight (AM1.5G) offers 5.0 mA/cm² above the band gap of 2.60 eV, of which a film 500 nm thick on a mirror, with no reflection at its front, absorbs 4.0. With only the radiative loss of a perfect absorber with that gap, a film's efficiency would be 8.5%.", "The remaining notes are on the crystal's structure and ground state.", "Without a U, the gap in r²SCAN of a compound with moments on an open d shell can be several times too narrow.", "The ground state leaves out spin–orbit coupling, which is strong on Ru, and can change or remove the moments, and with them the order and any gap."]}, "run_times": {"this_property": ["HSE06 single point with band energies (60 atoms, 8 k-points, bands at 5 k-points, spin-polarised): 3.9 min on 32 vCPUs (AMD EPYC).", "r²SCAN single point with independent-particle optics (60 atoms, 60 k-points, 30-point k-mesh for the optics, 520 bands, k·p interpolation between the k-points, spin-polarised): 7.7 min on 16 vCPUs (Intel Xeon).", "r²SCAN single point with independent-particle optics (60 atoms, 60 k-points, 1 k-point for the optics, 174 empty bands, spin-polarised): 14 min on 16 vCPUs (Intel Xeon).", "Together these used 7.8 vCPU-hours."]}}